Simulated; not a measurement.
{"formula": "Fe2VSe4", "space_group": "C2/m", "property": "band gap", "method": {"name": "HSE06, without phonons or spin–orbit coupling", "program": "dft", "known_error": "In our tests on 44 magnetic insulators of 3d metals, HSE06 missed the measured gap, mostly an edge of absorption, by 0.7 eV on average, and was usually too wide."}, "notes": ["Whether the gap is direct is judged in the zone of the magnetic cell, which is twice as large as the crystal's primitive cell and folds its bands.", "HSE06 can open a false gap in a magnetic chalcogenide, pnictide or intermetallic compound of V, Cr, Fe, Co or Ni that is really a metal, or make a real gap far too wide: in one of our tests three times the measured one.", "The remaining notes are on the crystal's structure and ground state.", "Without a U, r²SCAN can turn an insulating sulfide or selenide with moments into a metal, as r²SCAN did GaV₄S₈ in our tests, though most such metals had no gap in HSE06 either.", "r²SCAN can give a metal moments that are too large, or that the real one lacks, and can choose the wrong order."], "caution": "The crystal's structure or ground state is in some doubt; see the notes after the results.", "values": {"band_gap_eV": 0.19, "gap_type": "indirect", "least_direct_gap_eV": 0.25}, "structure": {"cell": {"a": 14.713, "b": 3.462, "c": 7.011, "beta": 126.35}, "sites": [["Fe", "4i", 0.2362, 0, 0.3243], ["V", "2a", 0, 0, 0], ["Se", "4i", 0.1169, 0, 0.462], ["Se", "4i", 0.3721, 0, 0.0062]], "relaxed_in": "r²SCAN", "starting_structure": "a calculated one from the Materials Project"}, "ground_state": {"method": "r²SCAN", "program": "dft", "energy_above_hull_meV_per_atom": 79, "band_gap_eV": 0.0, "magnetic_order": "antiferromagnetic"}, "notes_on_the_results": {"notes": ["The remaining notes are on the crystal's structure and ground state.", "Another structure of this formula, one from the Materials Project in space group Cm, lies 12 meV per atom below the crystal.", "In its magnetic order, a distortion strains the crystal by up to 0.8% and shifts atoms by up to 0.07 Å, which is averaged out in the structure that is given."]}, "run_times": {"this_property": ["HSE06 single point with band energies, 2 runs (14 atoms, 4×4×4 k-mesh, spin-polarised): 94 s (bands at 4 k-points) and 2.0 min (bands at 7 k-points) on 32 vCPUs (AMD EPYC).", "PBEsol+U single point, 2 runs (14 atoms, 12 k-points, spin-polarised): 11 to 12 s each on 4 vCPUs (AMD EPYC).", "PBEsol+U search for the lowest filling of the orbitals (14 atoms, 12 k-points, spin-polarised, light settings): 2.6 min on 4 vCPUs (AMD EPYC).", "HSE06 single point with band energies (14 atoms, 4×4×4 k-mesh, bands at 4 k-points, spin-polarised): 22 min on 32 vCPUs (AMD EPYC).", "Together these used 14 vCPU-hours."]}}